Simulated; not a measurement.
{"formula": "RuMo2Te4", "space_group": "P1", "property": "Bader charges", "method": {"name": "r²SCAN+rVV10, with Bader's analysis of the density", "program": "our DFT code", "known_error": "In our tests on over 100 crystals, our DFT code's and VASP's mean charges of an element differed by 0.01 e in the median, and by about 0.3 e at most, in perchlorates, where our DFT code's match a calculation with all the electrons."}, "notes": ["Sites are numbered by element in the order of the structure's list, and are given only where an element's atoms differ by 0.05 e or more.", "A Bader charge is not an oxidation state: in a salt it's usually smaller, and in an alloy it also counts how the atoms share the space.", "Our own script averages the atoms' charges, and gives any maximum of the density on a bond between two like atoms of a non-metal or metalloid to those atoms.", "The values leave out spin–orbit coupling.", "The remaining notes are on the crystal's structure and ground state.", "The ground state's two gaps alone don't show whether spin–orbit coupling has inverted the bands.", "With spin–orbit coupling a gap in r²SCAN+rVV10 is usually too narrow, unless the bands are inverted, so it needn't be nearer the real one than the gap without."], "caution": "The crystal's structure or ground state is in some doubt; see the notes after the results.", "values": {"mean_charges_e": {"Ru": -0.11, "Mo": 0.68, "Te": -0.31}, "charges_of_unlike_sites_e": {"Mo1": 0.64, "Mo2": 0.72, "Mo3": 0.7, "Mo4": 0.64, "Te1": -0.37, "Te2": -0.36, "Te3": -0.14, "Te4": -0.36, "Te5": -0.36, "Te6": -0.39, "Te7": -0.24, "Te8": -0.26}, "mean_basin_volumes_Å3": {"Ru": 16.1, "Mo": 14.8, "Te": 32.7}}, "structure": {"cell": {"a": 7.051, "b": 7.095, "c": 7.111, "alpha": 92.85, "beta": 93.66, "gamma": 94.91}, "sites": [["Ru", "1a", 0, 0, 0], ["Ru", "1a", 0.13, 0.6917, 0.1632], ["Mo", "1a", 0.0845, 0.4937, 0.8184], ["Mo", "1a", 0.2976, 0.8293, 0.8626], ["Mo", "1a", 0.7915, 0.653, 0.9496], ["Mo", "1a", 0.9589, 0.7896, 0.6578], ["Te", "1a", 0.1654, 0.1287, 0.6881], ["Te", "1a", 0.2814, 0.6252, 0.522], ["Te", "1a", 0.33, 0.0272, 0.2009], ["Te", "1a", 0.4191, 0.5072, 0.0341], ["Te", "1a", 0.6686, 0.9776, 0.7855], ["Te", "1a", 0.7424, 0.4486, 0.6138], ["Te", "1a", 0.8242, 0.8535, 0.2853], ["Te", "1a", 0.9182, 0.3547, 0.1436]], "relaxed_in": "r²SCAN+rVV10", "starting_structure": "a calculated one from the Materials Project"}, "ground_state": {"method": "r²SCAN+rVV10", "program": "our DFT code", "energy_above_hull_meV_per_atom": 34, "magnetic_order": "none"}, "notes_on_the_results": {"notes": ["The remaining notes are on the crystal's structure and ground state.", "The crystal lies 34 meV per atom above another structure of this formula, one built by analogy with a form of RuMo₂Se₄, in space group P-1.", "In r²SCAN+rVV10, a gap as narrow as this crystal's is often half the real one, or less."]}, "run_times": {"this_property": ["Our DFT code, r²SCAN+rVV10 single point with Bader charges (14 atoms, 120 k-points): 44 s on 16 vCPUs (AMD EPYC)."]}}